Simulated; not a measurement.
{"formula": "TaVS4", "space_group": "P2/m", "property": "magnetic ground state among collinear orders", "method": {"name": "r²SCAN+rVV10", "program": "dft", "known_error": "On metals of V to Ni other than oxides and halides in our tests, it told rightly whether a magnet has a net moment or is an antiferromagnet in 82 of 96, made strong magnets' net moments 14% too large on average, and gave moments to 13 of 22 that have no magnetic order. Its competing phases and elements may have used one too. Put on one zero, their energies agreed within 0.13 meV per atom in nine of ten, but about one magnetic run in fifty ended in another state."}, "notes": ["The moments are spins alone, and a site's is that within a sphere whose radius is about 0.4 of its atom's shortest bond.", "A label such as S1 counts that element's sites, in the structure's order.", "The values with spin–orbit coupling rest on a further run, with no atom moved and the spins started along c. All the others leave it out.", "Plain r²SCAN's moments in the antiferromagnetic metals that we tested were about right where the measured ones are large, but 1 to 2 μB too high where those are about 2 μB or less. Plain r²SCAN also gives moments, small or large, to many metals that have no magnetic order.", "Without a U, r²SCAN+rVV10 can turn an insulating sulfide or selenide with moments into a metal, as r²SCAN did GaV₄S₈ in our tests, though most such metals had no gap in HSE06 either."], "caution": "Some of these results are doubtful; see the notes after them.", "structure": {"cell": {"a": 5.834, "b": 3.364, "c": 6.311, "beta": 108.61}, "sites": [["Ta", "1a", 0, 0, 0], ["V", "1e", 0.5, 0.5, 0], ["S", "2m", 0.2563, 0, 0.7606], ["S", "2n", 0.2532, 0.5, 0.2467]], "relaxed_in": "r²SCAN+rVV10", "starting_structure": "a calculated one from the Alexandria database"}, "values": {"magnetic_order": "antiferromagnetic", "kind_of_order_is_decided_in_this_method": true, "net_moment_μB_per_formula_unit": 0.0, "site_moments_μB": {"V": [1.41, -1.41], "S1": [0.03, -0.03]}, "with_spin_orbit": {"sizes_of_spin_moments_μB": {"V": 1.41}}, "without_it_on_the_same_k_points": {"sizes_of_spin_moments_μB": {"V": 1.41}}, "list_of_orders": [{"order": "spins opposed in none of the V–V pairs at 3.37 Å, all at 5.85 Å and half at 6.29 Å", "energy_meV_per_magnetic_atom": -24}, {"order": "the ground state's order (spins opposed in none of the V–V pairs at 3.37 Å, all at 5.85 Å and none at 6.29 Å)", "energy_meV_per_magnetic_atom": -22}, {"order": "spins opposed in none of the V–V pairs at 3.37 Å, all at 5.85 Å and all at 6.29 Å", "energy_meV_per_magnetic_atom": -22}, {"order": "parallel spins", "energy_meV_per_magnetic_atom": 0}, {"order": "spins opposed in all of the V–V pairs at 3.37 Å, none at 5.85 Å and none at 6.29 Å", "energy_meV_per_magnetic_atom": 16.2}]}, "ground_state": {"method": "r²SCAN+rVV10", "program": "dft", "energy_above_hull_meV_per_atom": 13}, "notes_on_the_results": {"notes": ["By their coarse meshes of k-points, the list's energies can be several meV off.", "Another structure of this formula, one from our own calculations in space group Pmn2_1, lies 8 meV per atom below the crystal.", "Spins are parallel out to 3.36 Å, and opposed in all of the V–V pairs at 5.83 Å and in none at 6.31 Å. The spins form alternating (100) layers, 5.5 Å apart.", "This is the lowest state found from 15 collinear starts. The list's distances and energies, per V, are from rougher runs with fewer k-points, on the structure relaxed from parallel spins. With the two compared states relaxed and with the full k-points, this state lies 25 meV per V below parallel spins. The order that is lowest in the list ends 0.2 meV per V above this one. The list leaves out further states, from +1.9 up."]}}